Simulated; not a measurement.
{"material": "amorphous SiO₂/largely crystalline HfO₂ with an oxide layer of 75% P and 25% Dy", "family": "dipole layers between amorphous silica and largely crystalline hafnia", "design": {"dopant": "Dy", "codopant": "P", "share": 75}, "added_cations_1e14_per_cm2": {"Dy": 1.81, "P": 5.44}, "method": "Learned potentials made this structure. NEP89 quenched the two films, and PET-MAD relaxed them, and then, with every mass set to 25 u, melted the middle of the stack at 5000 K, held it at 3200 K for 4.5 ps, cooled it to 1400 K in 9 ps and then to 100 K, and relaxed it. r²SCAN in our DFT code at 500 eV (PAW, Γ point, dipole correction) then relaxed it for up to 12 steps, towards 0.12 eV/Å. Atoms tagged 0 stayed where the potentials put them, and those tagged 2 moved as one body. The undoped stacks' and crystalline oxides' values were calculated beforehand in our DFT code, with the same PAW files. A threshold shift is the vacuum step of a blank, which is the same stack with a layer of HfO₂, less this stack's. The learned potential is poor for open 4f shells, so it melted Y in place of Dy, and only the DFT relaxation tells the two apart. There Dy is trivalent, with its 4f electrons held in the core, so their levels are left out of the gap. In trials with P alone, no chain of bonds joined the silica to the hafnia in 3 of 16 cells. The shift of such a cell is that of two separate faces with the oxide between them, and not of a bonded gate stack.", "check_against_measurements": "This method missed its check: for six elements, differences between mean shifts were 0.32 V off, where 0.25 was allowed and predicting no change gives 0.44. That supports a large change's direction, and not its size. The other quantities are unchecked. Measured with Dy alone, in other stacks: about −0.25 V from a 1 nm cap, of which an unknown share reached the interface (Van Elshocht et al., Journal of Vacuum Science and Technology B 27, 209, 2009). No measured shift was compared for P.", "limits": "There is no silicon channel, gate metal or fixed charge, and the layer was put at the interface by hand. The potentials have no explicit long-range electrostatics. PET-MAD's energies favour large dipoles more than r²SCAN's do, so it probably exaggerates differences between layers. The slab's free faces can set its gap. The melt's height is fixed by an assumed volume for each oxide, which the added thickness mostly repeats.", "note": "This is one small glass. Its step scatters from glass to glass by 0.6 to 1.2 V, depending on the layer, so only the mean of many is a prediction. A state's shares are as our DFT code divides it among the atoms, and another division would give other shares.", "caution": "Some of these results are doubtful; see the notes after them.", "zero_of_the_shifts": "The blank only adds HfO₂ to HfO₂, which should shift nothing, yet its vacuum step lies 0.26 ± 0.05 V from that of the stack with no layer, for an unknown cause. So the zero of these shifts is unsure by about that much, and those from the blank were mostly more negative than the measured ones.", "threshold_shift_of_all_cells_V": {"mean": -0.463, "standard_error": 0.103, "cells": 126, "mean_from_the_stack_with_no_layer": -0.189}, "r2SCAN": {"vacuum_step_hafnia_less_silica_eV": -1.226, "slab_gap_eV": 3.984, "highest_filled_state_shares": {"O": 0.95, "Si": 0.04, "Hf": 0.0, "P": 0.0, "Dy": 0.01}, "lowest_empty_state_shares": {"O": 0.45, "Si": 0.0, "Hf": 0.55, "P": 0.0, "Dy": 0.0}, "threshold_shift_V": -0.469, "largest_force_left_eV_per_angstrom": 0.104, "dopants": {"Dy": {"effective_coordination_number": 4.23, "oxygen_bond_angstrom": 2.211, "share_of_its_oxygens_on_Si": 0.62, "share_of_its_oxygens_on_Hf": 0.0}, "P": {"effective_coordination_number": 3.96, "oxygen_bond_angstrom": 1.538, "share_of_its_oxygens_on_Si": 0.17, "share_of_its_oxygens_on_Hf": 0.71}}, "Si_O_Si_bridges": 43, "oxygens_on_one_Si": 10, "O_O_bonds": 0}, "structure_from_the_learned_potentials": {"cell_angstrom": [10.5, 10.5, 30.0], "elements": "O O O O O Si Si O O O O O O O Si O O Si O O O Si Si Si Si O O Si O O O Si O Si O O O O O O O Si O O O Si O Si O O Si Si O O Si O Si O O Si Si O O O Si O Si O O Si O Si O O O O Hf Hf O Hf Hf O O O O O O O O Hf O O Hf Hf O Hf O Hf Hf O O O Hf O Hf Hf O Hf O Hf O O O O Hf O Hf Hf O Hf O Hf O Hf O O O O O O O O O O O O O O O Hf Hf Hf O O P P O O O P P O P O O Dy O Dy O P O O O O O O O O O O", "tags": "00010000110000011110000101110100111110010010011010111110110100111001111021121221221111122221212221111121122211212212122211121112221211222121211211111111111111111111111111", "positions_angstrom": [[8.595, 2.858, 5.15], [7.49, 2.323, 7.46], [4.572, 2.184, 7.744], [2.838, 8.737, 13.15], [8.938, 7.068, 8.401], [7.246, 3.088, 6.051], [4.482, 1.883, 6.155], [7.182, 4.684, 6.333], [5.82, 4.518, 12.113], [4.867, 10.24, 9.422], [0.291, 10.341, 7.814], [3.583, 8.041, 5.698], [9.866, 8.601, 6.108], [5.073, 6.066, 6.262], [10.054, 2.414, 5.752], [8.043, 3.183, 11.546], [10.326, 4.542, 11.608], [4.753, 3.058, 9.19], [1.778, 0.081, 14.771], [5.875, 2.416, 5.471], [7.478, 7.368, 6.3], [3.532, 6.531, 6.302], [8.811, 2.454, 8.382], [1.565, 9.665, 13.472], [6.568, 6.095, 6.836], [9.132, 3.671, 9.389], [2.166, 0.375, 9.857], [2.616, 1.394, 15.315], [2.935, 6.519, 7.822], [3.658, 4.295, 9.448], [10.207, 0.818, 5.414], [3.209, 9.513, 6.285], [2.86, 2.558, 14.272], [8.098, 9.316, 10.955], [0.028, 1.983, 10.94], [3.981, 0.857, 15.996], [8.868, 1.107, 9.211], [2.65, 5.409, 5.488], [6.499, 6.269, 8.458], [2.504, 2.399, 11.466], [4.184, 0.282, 5.91], [2.167, 3.931, 6.029], [1.317, 5.777, 9.846], [8.343, 9.506, 7.927], [10.048, 2.59, 7.362], [7.684, 6.729, 9.444], [4.993, 1.996, 10.504], [9.527, 10.202, 8.824], [7.682, 5.644, 10.679], [0.786, 3.398, 5.326], [4.04, 8.721, 12.043], [1.501, 1.242, 11.12], [9.568, 9.48, 10.246], [3.295, 8.562, 10.559], [0.971, 5.679, 11.461], [2.064, 4.099, 7.664], [3.298, 9.754, 9.43], [1.169, 0.098, 12.232], [1.741, 9.798, 5.69], [9.572, 3.293, 10.931], [8.673, 8.107, 7.132], [3.147, 9.31, 7.888], [7.331, 8.078, 10.27], [4.658, 10.277, 12.018], [5.453, 0.432, 10.756], [3.262, 2.797, 5.624], [2.335, 5.307, 8.734], [5.17, 7.653, 12.392], [6.222, 3.781, 9.478], [6.883, 4.181, 10.922], [7.053, 0.056, 11.005], [0.245, 10.005, 6.224], [3.92, 2.765, 24.784], [4.214, 3.364, 17.568], [0.241, 8.64, 13.76], [1.479, 2.764, 24.844], [0.489, 0.799, 20.149], [2.628, 4.514, 24.418], [9.128, 8.013, 22.83], [3.962, 8.046, 20.731], [0.04, 6.263, 23.32], [9.169, 9.769, 24.78], [5.202, 6.585, 21.206], [2.359, 4.861, 18.502], [4.96, 8.088, 19.001], [2.308, 0.449, 20.527], [3.34, 3.01, 19.849], [9.168, 2.768, 24.782], [6.727, 2.766, 24.837], [2.627, 1.014, 24.417], [6.408, 1.016, 23.019], [0.728, 9.989, 18.521], [7.874, 4.515, 24.411], [6.32, 6.43, 19.436], [1.479, 9.762, 24.843], [0.042, 2.765, 23.314], [9.131, 1.022, 22.826], [1.079, 6.334, 19.018], [4.115, 1.223, 20.557], [7.89, 3.262, 20.086], [8.985, 6.678, 13.508], [7.436, 2.837, 16.759], [2.628, 8.012, 24.42], [4.981, 0.772, 18.757], [8.612, 4.737, 16.998], [5.29, 6.266, 23.31], [6.404, 4.516, 23.02], [7.875, 8.015, 24.412], [1.196, 7.694, 17.43], [5.335, 1.831, 16.966], [3.88, 1.016, 22.832], [10.478, 6.265, 21.058], [6.728, 6.266, 24.835], [3.921, 9.768, 24.789], [9.05, 7.864, 20.775], [3.879, 8.02, 22.833], [7.589, 1.682, 21.115], [7.877, 1.016, 24.409], [1.156, 1.015, 23.028], [0.043, 9.763, 23.313], [7.631, 0.371, 19.768], [9.308, 4.483, 20.582], [4.713, 5.096, 19.259], [5.29, 2.765, 23.311], [7.947, 6.039, 20.678], [7.937, 1.578, 14.608], [2.248, 7.386, 20.14], [1.154, 4.516, 23.032], [1.481, 6.263, 24.85], [3.924, 6.266, 24.786], [5.67, 2.362, 21.224], [6.729, 9.766, 24.838], [9.947, 7.884, 18.961], [10.142, 9.725, 21.143], [9.125, 4.522, 22.827], [3.877, 4.52, 22.83], [9.169, 6.265, 24.791], [10.288, 2.602, 21.159], [1.156, 8.01, 23.031], [8.391, 0.008, 15.877], [5.29, 9.767, 23.314], [6.328, 9.633, 18.764], [6.812, 0.223, 17.012], [6.406, 8.017, 23.021], [7.282, 2.872, 15.174], [7.393, 7.511, 16.018], [0.208, 2.111, 18.559], [7.75, 8.736, 15.112], [6.909, 8.028, 17.383], [3.674, 4.101, 18.824], [9.789, 7.765, 12.885], [1.742, 1.974, 16.601], [0.283, 2.222, 17.04], [9.648, 9.126, 16.797], [7.911, 4.21, 14.815], [3.577, 3.69, 12.635], [7.322, 8.307, 19.952], [6.699, 6.373, 13.135], [7.137, 5.247, 18.1], [0.16, 8.76, 17.853], [6.342, 6.725, 15.239], [8.633, 6.605, 16.248], [5.764, 2.735, 15.005], [9.935, 1.138, 16.394], [2.253, 5.396, 12.333], [0.187, 7.166, 11.751], [10.3, 3.576, 16.554], [8.682, 8.806, 12.403], [9.902, 5.06, 18.72], [4.989, 9.855, 21.103]]}, "structure_after_r2SCAN": {"cell_angstrom": [10.5, 10.5, 30.0], "elements": "O O O O O Si Si O O O O O O O Si O O Si O O O Si Si Si Si O O Si O O O Si O Si O O O O O O O Si O O O Si O Si O O Si Si O O Si O Si O O Si Si O O O Si O Si O O Si O Si O O O O Hf Hf O Hf Hf O O O O O O O O Hf O O Hf Hf O Hf O Hf Hf O O O Hf O Hf Hf O Hf O Hf O O O O Hf O Hf Hf O Hf O Hf O Hf O O O O O O O O O O O O O O O Hf Hf Hf O O P P O O O P P O P O O Dy O Dy O P O O O O O O O O O O", "tags": "00010000110000011110000101110100111110010010011010111110110100111001111021121221221111122221212221111121122211212212122211121112221211222121211211111111111111111111111111", "positions_angstrom": [[8.595, 2.858, 5.15], [7.49, 2.323, 7.46], [4.572, 2.184, 7.744], [2.803, 8.906, 13.246], [8.938, 7.068, 8.401], [7.246, 3.088, 6.051], [4.482, 1.883, 6.155], [7.182, 4.684, 6.333], [5.777, 4.559, 12.08], [4.861, 10.195, 9.439], [0.291, 10.341, 7.814], [3.583, 8.041, 5.698], [9.866, 8.601, 6.108], [5.073, 6.066, 6.262], [10.054, 2.414, 5.752], [8.028, 3.204, 11.52], [10.284, 4.595, 11.596], [4.744, 3.068, 9.191], [1.414, 0.233, 14.749], [5.875, 2.416, 5.471], [7.478, 7.368, 6.3], [3.532, 6.531, 6.302], [8.811, 2.454, 8.382], [1.456, 9.764, 13.459], [6.568, 6.095, 6.836], [9.116, 3.696, 9.364], [2.182, 0.468, 9.803], [2.061, 1.655, 15.256], [2.935, 6.519, 7.822], [3.649, 4.31, 9.43], [10.207, 0.818, 5.414], [3.209, 9.513, 6.285], [2.278, 2.779, 14.181], [8.074, 9.325, 10.939], [0.073, 2.074, 10.897], [3.447, 1.254, 15.994], [8.881, 1.112, 9.218], [2.65, 5.409, 5.488], [6.499, 6.269, 8.458], [2.58, 2.432, 11.475], [4.184, 0.282, 5.91], [2.167, 3.931, 6.029], [1.299, 5.795, 9.827], [8.343, 9.506, 7.927], [10.048, 2.59, 7.362], [7.679, 6.736, 9.442], [5.009, 1.985, 10.456], [9.527, 10.202, 8.824], [7.675, 5.66, 10.676], [0.786, 3.398, 5.326], [3.958, 8.797, 12.079], [1.536, 1.32, 11.089], [9.552, 9.477, 10.244], [3.176, 8.653, 10.612], [0.924, 5.727, 11.438], [2.064, 4.099, 7.664], [3.272, 9.787, 9.429], [1.148, 0.148, 12.16], [1.741, 9.798, 5.69], [9.558, 3.339, 10.908], [8.673, 8.107, 7.132], [3.147, 9.31, 7.888], [7.31, 8.089, 10.252], [4.644, 10.321, 12.028], [5.439, 0.436, 10.75], [3.262, 2.797, 5.624], [2.335, 5.307, 8.734], [5.058, 7.681, 12.355], [6.206, 3.807, 9.465], [6.854, 4.206, 10.915], [7.039, 0.066, 11.002], [0.245, 10.005, 6.224], [3.27, 3.264, 24.674], [3.608, 3.842, 17.425], [0.193, 8.673, 13.715], [0.828, 3.263, 24.735], [-0.142, 1.278, 20.04], [1.977, 5.012, 24.309], [8.477, 8.512, 22.72], [3.334, 8.535, 20.625], [-0.611, 6.762, 23.21], [8.518, 10.267, 24.671], [4.576, 7.083, 21.082], [1.735, 5.336, 18.343], [4.327, 8.592, 18.892], [1.678, 0.931, 20.406], [2.718, 3.493, 19.7], [8.517, 3.267, 24.673], [6.076, 3.264, 24.728], [1.976, 1.512, 24.308], [5.757, 1.515, 22.91], [0.065, 10.452, 18.419], [7.223, 5.014, 24.302], [5.696, 6.904, 19.31], [0.828, 10.261, 24.733], [-0.609, 3.264, 23.204], [8.48, 1.521, 22.717], [0.461, 6.803, 18.908], [3.486, 1.713, 20.447], [7.258, 3.724, 19.992], [8.921, 6.743, 13.559], [6.75, 3.335, 16.561], [1.976, 8.511, 24.31], [4.402, 1.282, 18.662], [8.036, 5.172, 16.941], [4.639, 6.765, 23.2], [5.753, 5.015, 22.911], [7.224, 8.513, 24.302], [0.598, 8.171, 17.334], [4.756, 2.306, 16.9], [3.229, 1.515, 22.723], [9.844, 6.747, 20.938], [6.077, 6.765, 24.726], [3.27, 10.267, 24.68], [8.426, 8.344, 20.663], [3.228, 8.518, 22.723], [6.935, 2.156, 21.032], [7.226, 1.515, 24.3], [0.505, 1.513, 22.919], [-0.608, 10.262, 23.204], [6.987, 0.845, 19.697], [8.662, 4.958, 20.485], [4.081, 5.586, 19.112], [4.639, 3.264, 23.201], [7.315, 6.525, 20.56], [7.253, 1.981, 14.474], [1.64, 7.818, 20.034], [0.503, 5.015, 22.923], [0.83, 6.762, 24.741], [3.272, 6.765, 24.677], [5.018, 2.86, 21.119], [6.078, 10.265, 24.728], [9.317, 8.335, 18.839], [9.504, 10.206, 21.029], [8.474, 5.02, 22.718], [3.226, 5.018, 22.72], [8.518, 6.764, 24.682], [9.673, 3.102, 21.049], [0.505, 8.509, 22.922], [7.754, 0.394, 15.707], [4.638, 10.265, 23.205], [5.71, 10.093, 18.645], [6.247, 0.667, 16.91], [5.755, 8.515, 22.911], [6.632, 3.308, 14.976], [6.798, 7.88, 15.917], [-0.387, 2.565, 18.434], [7.14, 9.094, 14.993], [6.254, 8.417, 17.254], [3.048, 4.584, 18.674], [9.728, 7.792, 12.879], [1.09, 2.264, 16.461], [-0.342, 2.619, 16.908], [9.038, 9.553, 16.66], [7.313, 4.604, 14.571], [3.471, 3.794, 12.766], [6.718, 8.785, 19.805], [6.606, 6.412, 13.132], [6.557, 5.674, 18.026], [-0.464, 9.214, 17.738], [5.85, 6.996, 15.129], [8.079, 7.03, 16.201], [5.107, 3.216, 14.772], [9.225, 1.575, 16.308], [2.2, 5.498, 12.332], [0.094, 7.188, 11.727], [9.706, 3.982, 16.41], [8.622, 8.83, 12.402], [9.292, 5.491, 18.612], [4.351, 10.35, 21.001]]}, "notes_on_the_results": {"known_limit": "Where our DFT code holds a lanthanide's 4f shell in the core, it uses pslibrary's PAW files with an added f projector. That projector was set by agreement with VASP, so a repeat in VASP isn't wholly independent. "}, "run_times": ["melt and quench of 2 cells with the learned potential PET-MAD, 64 runs (170 atoms): 3,767 to 6,128 s each on 4 vCPUs (AMD EPYC).", "r²SCAN relaxation in our DFT code, 128 runs (170 atoms): 126 to 942 s each on 16 vCPUs (AMD EPYC, Intel Xeon).", "HSE06 single point in our DFT code, 4 runs (170 atoms): 458 to 932 s each on 16 vCPUs (AMD EPYC, Intel Xeon)."]}